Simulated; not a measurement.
{"material": "amorphous Al₇₃Si₂₂Ba₅ oxide", "nominal_atomic_percent": {"Al": 28.24, "Ba": 1.93, "O": 61.32, "Si": 8.51}, "how_its_cells_were_made": "The learned potential PET-MAD-S 1.6 cooled 6 melts of about 100 atoms (starting temperature 3700 to 4100 K) at 81 to 89 K/ps, with its pressure corrected to DFT's, to 45% of their starting temperature, and then to 300 K in a few ps. VASP, in r²SCAN+rVV10 without spin, then relaxed each glass's atoms and volume at 0 K. Springs kept the hot anions from pairing. So fast a quench leaves more disorder than a real glass has, and the composition may really crystallise or unmix.", "cell": "Number 3 of 6. One cell's values scatter about the glass's.", "atoms_in_the_cell": {"Al": 28, "Ba": 2, "O": 60, "Si": 8}, "structure": {"method": "A learned potential's quench, last relaxed in r²SCAN+rVV10 by our DFT code.", "cubic_cell_side_angstrom": 10.594, "positions_angstrom": {"Al": [[8.68, 1.86, 10.12], [5.92, 9.85, 9.27], [0.56, 7.2, 3.14], [5.17, 5.69, 8.24], [0.36, 1.0, 5.18], [10.44, 3.78, 6.56], [3.25, 1.66, 4.36], [3.39, 6.1, 2.66], [9.61, 0.42, 2.08], [7.29, 9.59, 0.96], [3.48, 2.0, 9.52], [0.69, 3.41, 9.74], [0.68, 1.34, 8.24], [7.55, 2.54, 7.76], [5.0, 4.51, 5.07], [3.32, 3.11, 1.36], [5.75, 10.42, 3.36], [6.01, 1.73, 0.9], [6.71, 4.42, 10.52], [7.95, 3.88, 5.01], [8.48, 10.13, 7.72], [7.22, 2.86, 2.92], [3.53, 5.9, 10.48], [2.7, 7.54, 7.67], [7.84, 7.03, 9.69], [2.72, 9.71, 3.57], [6.91, 7.81, 6.91], [1.36, 9.66, 1.28]], "Ba": [[0.4, 3.66, 2.74], [7.71, 6.55, 2.87]], "O": [[6.82, 9.4, 7.77], [4.19, 0.21, 3.93], [10.26, 4.51, 0.0], [10.4, 5.51, 6.43], [7.59, 5.85, 0.32], [9.67, 0.53, 3.9], [10.4, 1.84, 9.73], [8.69, 0.21, 6.18], [0.63, 0.58, 1.55], [8.65, 7.74, 6.63], [3.09, 6.85, 6.13], [6.73, 6.66, 8.29], [3.98, 3.06, 5.35], [8.61, 3.97, 3.3], [2.23, 3.02, 10.49], [7.23, 8.56, 10.19], [0.34, 2.78, 5.2], [1.71, 6.04, 10.5], [4.71, 0.54, 8.75], [1.04, 7.75, 8.02], [10.27, 6.57, 1.7], [6.51, 3.4, 1.32], [2.3, 0.79, 8.8], [0.56, 0.48, 6.81], [8.02, 5.64, 5.33], [8.66, 1.72, 1.29], [5.24, 4.92, 6.71], [6.66, 0.38, 10.58], [3.82, 3.06, 8.19], [9.92, 7.14, 4.36], [3.67, 1.04, 6.49], [5.16, 4.95, 9.87], [5.66, 7.69, 5.71], [1.23, 8.81, 2.87], [8.21, 1.09, 8.55], [9.68, 9.48, 8.77], [8.72, 9.55, 1.83], [7.14, 9.97, 4.25], [9.77, 7.03, 9.74], [7.57, 3.24, 9.47], [3.16, 9.76, 1.65], [4.37, 2.01, 0.44], [3.69, 6.57, 8.78], [3.96, 7.2, 1.28], [4.48, 5.93, 4.09], [1.01, 8.79, 10.45], [6.31, 3.95, 4.13], [3.38, 9.14, 7.47], [6.07, 2.29, 6.92], [1.85, 0.5, 4.37], [7.7, 2.01, 4.52], [5.74, 9.2, 1.96], [6.22, 1.3, 2.55], [3.66, 8.26, 3.95], [2.92, 2.62, 2.93], [3.61, 4.83, 1.43], [8.65, 3.38, 6.66], [0.77, 3.2, 7.97], [1.79, 5.99, 3.23], [4.64, 8.99, 10.14]], "Si": [[4.48, 2.49, 6.85], [0.13, 6.06, 0.23], [3.45, 0.07, 7.79], [0.14, 8.36, 9.17], [9.33, 6.52, 5.76], [8.2, 0.49, 4.72], [4.34, 8.79, 1.08], [4.22, 7.29, 5.11]]}}, "density": {"method": "The volume that VASP's r²SCAN+rVV10 gave after the learned potential's quench.", "known_error": "It was 4% from the measured density (root mean square) in 45 oxide glasses and dense films.", "g_per_cm3": 3.09}, "thermal_conductivity": {"method": "Calculated by the harmonic theory of Allen and Feldman, in r²SCAN+rVV10 without spin, by our plane-wave PAW DFT code. That relaxed the cell's atoms again at its volume, to 0.003 eV/Å, and found its force constants by perturbation theory, at 500 eV and Γ. They were interpolated to 4×4×4 wavevectors, with the long-ranged forces of the Born charges. A mode's diffusivity sums its couplings to the others by the heat flux, and we gave that sum's delta function a Gaussian's standard deviation of 1.5 meV, which is four spacings of the lower half of the modes. The modes have Bose–Einstein statistics, and the structure is frozen at every temperature. Anharmonicity, the long free paths of sound waves, any electrons' heat and a film's interfaces are left out.", "known_error": "It usually reads low, and it failed its check on films. For about 55 bulk oxide glasses at room temperature, it gave a median 0.8 of the measured value, and 0.65 to 1.1 for eight in ten. About a quarter of those were measured as diffusivities, which we multiplied by our own heat capacities. For 19 oxide and nitride films the median was 0.8 too, but that range was 0.5 to 1.6, and it predicted the changes between one laboratory's films no better than assuming none. In–Zn and In–Ga–Zn oxides read 0.45 to 0.75, and no oxide of Hf or Zr could be checked. Other temperatures are nearly unchecked, and the cold values can be much lower still, as Si₃N₄'s was at 100 K.", "at_300_k_w_per_m_k": 1.18, "along_x_y_and_z_at_300_k_w_per_m_k": [1.13, 1.08, 1.34], "by_temperature_w_per_m_k": {"100 K": 0.503, "150 K": 0.76, "200 K": 0.949, "250 K": 1.08, "300 K": 1.18, "400 K": 1.31, "500 K": 1.39, "600 K": 1.44}}, "dielectric_response": {"method": "Perturbation theory in r²SCAN+rVV10 by our DFT code, on a shifted 2×2×2 mesh, with the ions' part from the harmonic modes at Γ. One soft mode can dominate that part in a cell.", "known_error": "These weren't themselves checked against measurements. In 356 oxide cells both constants were a median 2% above those of a method in VASP, whose static constant erred by about 25% against measured oxides. That one was 1.6 to 1.8 times too high for five of nine films with much La or Zr, and only 0.4 to 0.6 of the four highest measured constants, those of Nb₂O₅, SrTa₂O₆, LaLuO₃ and a bismuth borate.", "electronic_dielectric_constant": 2.68, "static_dielectric_constant": 8.33, "mean_born_charges_e": {"Al": 2.72, "Ba": 2.61, "O": -1.77, "Si": 3.14}}, "run_times": ["r²SCAN+rVV10 relaxation, perturbation theory with a field and Allen–Feldman sums in our DFT code (98 atoms): 756 s on 16 vCPUs (Intel Xeon)."]}